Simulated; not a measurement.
{"formula": "CsMgAuSe2", "space_group": "Cmme", "property": "effective masses", "method": {"name": "r²SCAN+rVV10 without spin–orbit coupling or phonons, as the bare bands' conductivity masses, averaged over each edge's carriers at 300 K", "program": "The DFT code and BoltzTraP2 26.3.1", "known_error": "In our tests against HSE06 with spin–orbit coupling, r²SCAN's mean masses were 8% off for the electrons of 12 semiconductors and 13% off for the holes of nine, which were mostly too light."}, "notes": ["A carrier's mass is the harmonic mean over directions.", "The distance to the next band is the least at one k-point, among the states within 0.1 eV of the edge.", "Spin–orbit coupling on its heavy atoms can change the masses markedly.", "Coordinates of k are in the reciprocal axes of the conventional cell.", "The remaining notes are on the crystal's structure and ground state.", "The gap in r²SCAN+rVV10 is typically 20 to 30% too narrow, by our tests.", "With spin–orbit coupling a gap in r²SCAN+rVV10 is usually too narrow, so it needn't be nearer the real one than the gap without."], "caution": "Some of these results are doubtful; see the notes after them.", "structure": {"cell": {"a": 6.497, "b": 14.404, "c": 6.231}, "sites": [["Cs", "4g", 0, 0.25, 0.2843], ["Mg", "4a", 0.25, 0, 0], ["Au", "4d", 0, 0, 0.5], ["Se", "8m", 0, 0.1103, 0.7971]], "relaxed_in": "r²SCAN+rVV10", "starting_structure": "a calculated one, made by putting other elements into a structure from the Materials Project or the Crystallography Open Database and relaxing it with the learned potential PET-OMat"}, "values": {"electron_mass_mₑ": 0.41, "electron_masses_by_direction_mₑ": {"along b": 0.38, "along c": 0.41, "along a": 0.45}, "electron_density_of_states_mass_mₑ": 0.4, "effective_density_of_conduction_states_at_300_K_per_cm3": 6.4e+18, "conduction_bottom_at": "zone-boundary point k = (0, 1, 0)", "distance_to_the_next_conduction_band_eV": 0.53, "hole_mass_mₑ": 0.71, "hole_masses_by_direction_mₑ": {"along a": 0.28, "along c": 2.0, "along b": 7.9}, "hole_density_of_states_mass_mₑ": 2.4, "effective_density_of_valence_states_at_300_K_per_cm3": 9.3e+19, "valence_top_at": "zone-boundary point k = (0, 1, 0)", "distance_to_the_next_valence_band_eV": 0.15}, "ground_state": {"method": "r²SCAN+rVV10", "program": "dft", "energy_above_hull_meV_per_atom": 0, "magnetic_order": "none"}, "notes_on_the_results": {"notes": ["With spin–orbit coupling the valence top is at Γ, so the holes' masses may differ from these."]}, "run_times": {"this_property": ["r²SCAN+rVV10 single point with band energies (10 atoms, 36 k-points, bands at 42 k-points): 21 s on 4 vCPUs (Intel Xeon).", "r²SCAN+rVV10 single point with band energies, 5 runs (10 atoms, 36 k-points): from 10 s (bands at 256 k-points) to 30 s (bands at 320 k-points) on 16 vCPUs, summing to 85 s.", "BoltzTraP2, band interpolation and Boltzmann transport (10 atoms, 5 bands, 711 irreducible k-points): 19 s on 4 vCPUs (AMD EPYC).", "Together these used 25 vCPU-minutes."]}}